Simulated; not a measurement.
{"formula": "Tl3La2ScSe6", "space_group": "C2/m", "property": "electric field gradients and quadrupole couplings", "method": {"name": "r²SCAN+rVV10", "program": "dft", "known_error": "In our tests on 74 crystals, 83 quadrupole couplings of various elements lay typically 10% from the measured ones, and within 25% four times in five, though small ones can be far off."}, "notes": ["The gradients are for atoms at rest. Vzz is the tensor's principal value of largest size. A coupling is the size of eQVzz/h, for the isotope's tabulated quadrupole moment Q (Stone, IAEA, INDC(NDS)-0833, 2021). A site's number counts its element's sites in the structure's order.", "Spin–orbit coupling is left out, which can move the gradients at and beside Tl. In our tests it moved some heavy elements' by next to nothing, and Bi's in Bi₂Se₃ by over half.", "We haven't compared a gradient at Tl1 and Tl2 with measurement, so the known error doesn't cover it.", "The remaining notes are on the crystal's structure and ground state.", "The gap in r²SCAN+rVV10 is typically 20 to 30% too narrow, by our tests."], "caution": "Some of these results are doubtful; see the notes after them.", "values": {"sites": {"Tl1": {"Vzz_1e21_V_per_m2": -8.57, "asymmetry": 0.91}, "Tl2": {"Vzz_1e21_V_per_m2": -6.63, "asymmetry": 0.09}, "La": {"Vzz_1e21_V_per_m2": 4.51, "asymmetry": 0.27, "isotope": "139La", "quadrupole_coupling_size_MHz": 22.5, "highest_NQR_line_MHz": 4.78}, "Sc": {"Vzz_1e21_V_per_m2": 0.74, "asymmetry": 0.24, "Vzz_axis": "towards a neighbouring Se", "isotope": "45Sc", "quadrupole_coupling_size_MHz": 3.95, "highest_NQR_line_MHz": 0.841}, "Se1": {"Vzz_1e21_V_per_m2": 4.24, "asymmetry": 0.43}, "Se2": {"Vzz_1e21_V_per_m2": 3.65, "asymmetry": 0.41}}}, "structure": {"cell": {"a": 7.357, "b": 12.698, "c": 7.994, "beta": 107.75}, "sites": [["Tl", "2a", 0, 0, 0], ["Tl", "4g", 0, 0.329, 0], ["La", "4h", 0, 0.1662, 0.5], ["Sc", "2d", 0, 0.5, 0.5], ["Se", "4i", 0.2617, 0, 0.7135], ["Se", "8j", 0.2229, 0.3458, 0.7056]], "relaxed_in": "r²SCAN+rVV10", "starting_structure": "a calculated one from the Alexandria database"}, "ground_state": {"method": "r²SCAN+rVV10", "program": "dft", "energy_above_hull_meV_per_atom": 20, "magnetic_order": "none"}, "notes_on_the_results": {"notes": ["Where the asymmetry is near 1, Vzz's sign and axis say little."]}, "run_times": {"this_property": ["r²SCAN+rVV10 single point with electric field gradients (12 atoms, 5×5×5 k-mesh): 7 s on 16 vCPUs (AMD EPYC)."]}}